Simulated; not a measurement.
{"formula": "Ru5Zn2B4", "space_group": "Pbam", "property": "relaxed structure and formation energy", "method": {"name": "r²SCAN", "program": "dft", "known_error": "On alloys and other crystals with few anions or none in our tests, it missed measured formation enthalpies by 0.05 eV per atom and volumes by 1.5% on average. Its competing phases and elements may have used any of our builds. Put on one zero, their energies agreed within 0.13 meV per atom in nine of ten, but about one magnetic run in fifty ended in another state."}, "notes": ["A learned potential took the relaxation's first steps, and DFT finished it. No distortion of lower symmetry was looked for, except any that an order of spins or orbitals brings, so the crystal may be unstable against one.", "The hull is built from a list of measured and predicted phases of these elements, in the same method. Most of those were relaxed by a learned potential and then loosely by DFT, which in a few left the potential's cell as it was.", "In our tests the cohesive energies of 22 transition metals missed by 0.4 eV per atom on average, and a compound carries its elements' errors in proportion.", "The states at the Fermi level are averaged over about 0.1 eV.", "A label such as Ru1 counts that element's sites, in the structure's order.", "The formation energy is relative to hcp Ru, hcp Zn and α-rhombohedral B.", "Our list of phases has no other structure of this formula, so none was compared."], "structure": {"cell": {"a": 8.274, "b": 9.964, "c": 2.92}, "sites": [["Ru", "2a", 0, 0, 0], ["Ru", "4g", 0.1238, 0.2671, 0], ["Ru", "4g", 0.1525, 0.5517, 0], ["Zn", "4h", 0.1288, 0.8093, 0.5], ["B", "4h", 0.0452, 0.4125, 0.5], ["B", "4h", 0.1504, 0.104, 0.5]], "relaxed_in": "r²SCAN", "before_relaxation": {"source": "a guess, made by putting other elements into another crystal's structure, and relaxing or resizing it with learned potentials", "space_group": "Pbam", "cell": {"a": 8.265, "b": 9.99, "c": 2.909}, "sites": [["Ru", "2a", 0, 0, 0], ["Ru", "4g", 0.1244, 0.267, 0], ["Ru", "4g", 0.1514, 0.5531, 0], ["Zn", "4h", 0.128, 0.8064, 0.5], ["B", "4h", 0.0499, 0.4132, 0.5], ["B", "4h", 0.151, 0.1034, 0.5]]}}, "values": {"formation_energy_eV_per_atom": -0.258, "energy_above_hull_meV_per_atom": 43, "cohesive_energy_eV_per_atom": 5.64, "band_gap_eV": 0.0, "states_at_fermi_level_per_eV_per_atom": 0.37, "unenhanced_sommerfeld_coefficient_mJ_per_K2_per_mol_of_atoms": 0.88, "density_g_per_cm3": 9.37, "volume_Å3_per_atom": 10.94, "magnetic_order": "none", "dimensions_of_bonding": 3, "is_polar": false, "nearest_neighbours_Å": {"B–B": 1.9, "Ru–B": 2.16, "Zn–B": 2.47}, "neighbours": {"Ru1": "4 B at 2.18 Å, 4 Zn at 2.62 Å and 6 Ru (2 at 2.85 and 4 at 2.92 Å)", "Ru2": "4 B (2 at 2.16 and 2 at 2.20 Å), 4 Zn (2 at 2.55 and 2 at 2.66 Å) and 6 Ru at 2.83 to 2.92 Å", "Ru3": "6 B (2 at 2.20, 2 at 2.22 and 2 at 2.25 Å), 7 Ru at 2.73 to 2.92 Å and 2 Zn at 2.96 Å", "Zn": "5 B at 2.47 to 2.94 Å, 8 Ru at 2.55 to 2.96 Å and 2 Zn at 2.92 Å", "B1": "1 B at 1.90 Å, 6 Ru (2 at 2.16, 2 at 2.20 and 2 at 2.22 Å) and 2 Zn at 2.64 and 2.89 Å", "B2": "6 Ru (2 at 2.18, 2 at 2.20 and 2 at 2.25 Å) and 3 Zn (1 at 2.47, 1 at 2.74 and 1 at 2.94 Å)"}, "lowest_mixture_of_other_formulas": [{"formula": "RuB", "space_group": "P-6m2", "share_of_atoms": 0.727, "formation_energy_eV_per_atom": -0.356, "structure_is_by_analogy": true}, {"formula": "RuZn3", "space_group": "I4/mmm", "share_of_atoms": 0.242, "formation_energy_eV_per_atom": -0.175, "structure_is_from": "the Materials Project"}, {"formula": "Ru", "share_of_atoms": 0.03}], "energy_above_that_mixture_meV_per_atom": 43}, "notes_on_the_results": {"notes": ["The relaxed crystal is itself among the listed phases, one built by analogy with a form of Mg₂Ru₅B₄.", "No lower state came from starting with parallel spins."]}, "run_times": {"relaxation_and_ground_state": ["The learned potential PET-MAD, first guess at the structure, which DFT may not use (22 atoms): 10 s on 4 vCPUs (AMD EPYC).", "r²SCAN single point, 2 runs (22 atoms): 32 s (144 k-points, light settings) and 45 s (48 k-points, spin-polarised) on 4 vCPUs (Intel Xeon).", "r²SCAN single point, 3 runs (22 atoms): from 12 s (144 k-points, spin-polarised, light settings) to 25 s (390 k-points) on 16 vCPUs (Intel Xeon), summing to 52 s.", "r²SCAN relaxation (22 atoms, 162 k-points, 5 steps): 20 s on 16 vCPUs (Intel Xeon).", "r²SCAN single point with band energies (22 atoms, 180 k-points, bands at 179 k-points): 35 s on 16 vCPUs (Intel Xeon).", "Together these used 34 vCPU-minutes."]}}